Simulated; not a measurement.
{"formula": "In2SnS5", "space_group": "P1", "property": "band gap", "method": {"name": "HSE06, without phonons or spin–orbit coupling, but for the values that name the coupling", "program": "dft", "known_error": "In our tests on 150 semiconductors to which it gave 1 to 4 eV, HSE06 missed the measured gap by 0.3 eV on average, and was up to about 1 eV too narrow in ionic ones."}, "notes": ["The change that spin–orbit coupling makes to the gap is from HSE06 made self-consistent with it."], "values": {"band_gap_eV": 2.41, "gap_type": "direct", "valence_top_at": "Γ", "conduction_bottom_at": "Γ", "least_direct_gap_eV": 2.41, "band_gap_with_spin_orbit_eV": 2.41, "least_direct_gap_with_spin_orbit_eV": 2.41}, "structure": {"cell": {"a": 6.319, "b": 6.282, "c": 6.729, "alpha": 70.13, "beta": 69.74, "gamma": 69.84}, "sites": [["In", "1a", 0, 0, 0], ["In", "1a", 0.4463, 0.387, 0.8281], ["Sn", "1a", 0.0174, 0.5858, 0.5673], ["S", "1a", 0.0211, 0.6261, 0.9201], ["S", "1a", 0.2252, 0.8394, 0.2766], ["S", "1a", 0.2776, 0.1841, 0.6618], ["S", "1a", 0.6063, 0.2129, 0.1341], ["S", "1a", 0.6743, 0.6027, 0.4927]], "relaxed_in": "r²SCAN+rVV10", "starting_structure": "a calculated one from the Alexandria database"}, "ground_state": {"method": "r²SCAN+rVV10", "program": "dft", "energy_above_hull_meV_per_atom": 169, "band_gap_eV": 1.77, "band_gap_with_spin_orbit_eV": 1.78, "magnetic_order": "none"}, "run_times": {"this_property": ["HSE06 single point with band energies (8 atoms, 48 k-points, bands at 4 k-points): 15 s on 16 vCPUs (AMD EPYC).", "HSE06 single point (8 atoms, 3×3×3 k-mesh): 9 s on 16 vCPUs (AMD EPYC).", "HSE06+SOC single point (8 atoms, 3×3×3 k-mesh): 33 s on 16 vCPUs (AMD EPYC).", "Together these used 15 vCPU-minutes."]}}